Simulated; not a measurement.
{"formula": "Mn3InC", "space_group": "Pm-3m", "property": "altermagnetism and spin splitting", "method": {"name": "r²SCAN", "program": "dft", "known_error": "Its classing of a given order agreed with a second analysis for all 137 antiferromagnets in our tests, so it is as sure as the calculated order and structure."}, "notes": ["The remaining notes are on the crystal's structure and ground state.", "r²SCAN can give a metal moments that are too large, or that the real one lacks, and can choose the wrong order.", "r²SCAN's large moments on Mn made several metals' volumes over 5% too large in our tests."], "caution": "The crystal's structure or ground state is in some doubt; see the notes after the results.", "structure": {"cell": {"a": 4.085}, "sites": [["Mn", "3c", 0, 0.5, 0.5], ["In", "1a", 0, 0, 0], ["C", "1b", 0.5, 0.5, 0.5]], "relaxed_in": "r²SCAN", "starting_structure": "a calculated one from the Materials Project"}, "values": {"is_altermagnet": false, "largest_spin_moment_within_a_sphere_μB": 3.19}, "ground_state": {"method": "r²SCAN", "program": "dft", "energy_above_hull_meV_per_atom": 0, "magnetic_order": "antiferromagnetic", "kind_of_order_is_decided_in_this_method": false}, "notes_on_the_results": {"notes": ["In the calculated order, spins are opposed in 1/3 of the Mn–Mn pairs at 2.89 Å and in 1/3 at 4.09 Å. The real crystal's pattern can be another.", "It isn't an altermagnet, since a translation takes one spin's atoms to the other's, which makes the two spins' bands the same at every k-point. None of the orders that were searched is one.", "The remaining notes are on the crystal's structure and ground state.", "The magnetic order is undecided, since the lowest states are too close to rank with confidence.", "In its magnetic order, a distortion strains the crystal by up to 1.9% and shifts atoms by up to 0.02 Å, which is averaged out in the structure that is given."]}}